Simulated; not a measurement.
{"formula": "Zr4GeTe4", "space_group": "C2/m", "property": "optical response and colour of a metal", "method": {"name": "r²SCAN+rVV10", "program": "dft", "known_error": "In our tests on 21 metals, its reflectance near 633 nm missed the measured one by 4 percentage points in the median, but by 19 to 28 in copper, TiN and AuAl₂, and in an earlier test by 38 in VN."}, "notes": ["The spectrum is that of independent particles, without local fields or spin–orbit coupling. The free electrons' damping isn't calculated, but taken as 0.1 eV. The transitions between bands are smeared by 0.1 eV, and their lifetimes, which would smooth peaks and dips, are left out.", "A reflectance is a flat surface's at normal incidence, and the colour is that of its mirror reflection in daylight. They and ε are means over polarisations. The film is free-standing and has that mean ε, and the sunlight is AM1.5G. The sphere is far smaller than the wavelength, and a value for a range is a mean over photon energy. The dip is the lowest clear local minimum from 390 to 750 nm, and its place is only rough.", "The lowest plasmon is taken as the first energy at which ε₁ rises through zero with an ε₂ under 2, or under 5 if that zero is sharp. The strongest peak of energy loss can lie far higher. Over 8 eV ε₁ often grazes zero, so the plasmon can be many eV wide, and another zero could have counted. Its energy hasn't been tested against measurement."], "values": {"unscreened_plasma_energy_of_free_electrons_eV": 2.27, "least_unscreened_plasma_energy_over_polarisations_eV": 1.19, "polarisation_of_plasmon_and_onset": "in the direction in which the crystal conducts best", "lowest_plasmon_eV": 17.34, "interband_onset_eV": null, "reflectance_percent": {"450 nm": 35, "550 nm": 43, "633 nm": 47, "650 nm": 47}, "permittivity_at_633_nm": {"ε1": 5.3, "ε2": 17}, "dip_in_reflectance": {"wavelength_nm": 430, "reflectance_percent": 34}, "interband_ε2": {"0.5 eV": 9.9, "0.75 eV": 5.4, "1 eV": 11, "1.25 eV": 16, "1.5 eV": 19, "2 eV": 16, "3 eV": 9.0, "5 eV": 10}, "colour_CIELAB": {"L*": 72, "a*": 1, "b*": 9, "C*": 10}, "sunlight_absorbed_by_an_opaque_piece_percent": 56, "daylight_through_a_10_nm_film_percent": 33, "width_of_hyperbolic_range_eV": 0.45, "absorption_of_a_small_sphere_in_water_um2_per_um3": {"400 to 700 nm": 15, "700 to 1350 nm": 4.7}, "mean_interband_ε2_from_800_to_2500_nm": 12}, "structure": {"cell": {"a": 13.57, "b": 4.008, "c": 9.965, "beta": 120.26}, "sites": [["Zr", "4i", 0.1811, 0, 0.2738], ["Zr", "4i", 0.4171, 0, 0.0862], ["Ge", "2a", 0, 0, 0], ["Te", "4i", 0.1928, 0, 0.7986], ["Te", "4i", 0.3981, 0, 0.5902]], "relaxed_in": "r²SCAN+rVV10", "starting_structure": "a calculated one from the Alexandria database"}, "ground_state": {"method": "r²SCAN+rVV10", "program": "dft", "energy_above_hull_meV_per_atom": 18, "magnetic_order": "none"}, "notes_on_the_results": {"notes": ["The free electrons' plasma energy is 2.27 eV (3.3 along b, 1.9 nearly perpendicular to the ab plane and 1.2 at 7° from a). The plasmon is given for light polarised in the direction in which the crystal conducts best. That polarisation's ε₁ first rises through zero at 0.95 eV, but with an ε₂ of 6.4 that is too damped to count as a plasmon. The lowest zero that is sharp, or has little loss, is the plasmon at 17.34 eV.", "Up to 8 eV, the mean ε₂ of the transitions between bands has local peaks of 20 at 1.6 eV and 12 at 4.3 eV. For light polarised in the direction in which the crystal conducts best, the ε₂ of the transitions between bands is already over 1 at 0.3 eV, the lowest energy that is looked at, so no onset is given. A clear window, in which it stays under 1 just above the plasmon, is looked for only where the plasmon lies under 5 eV.", "At 633 nm, by axis, ε is 2.7 + 19i at 54° from c, 6.1 + 13i along b and 7.3 + 18i at 23° from a. Depending on the polarisation, the reflectance runs from 41 to 51%, a contrast of 10 points.", "The absorption of a small sphere of it in water has no strong, clear peak between 0.5 and 5 eV, but rises to 47 μm² per μm³ by 5 eV. The sphere's plasmon needs ε₁ near −3.5 and a small ε₂.", "From 0.39 eV to 0.84 eV the crystal is hyperbolic: ε₁ is negative for one polarisation and positive for another, and in both larger in size than ε₂. The loss matters least at 0.64 eV, where ε is −26 + 12i along b and 19 + 5.3i at 14° from a. Its lower end is set by the positive ε₁, and just beyond it ε is 10 + 11i at 3° from a. Its upper end is set by the negative ε₁, and just beyond it ε is −5.9 + 6.1i along b."]}, "run_times": {"this_property": ["r²SCAN+rVV10 single point with independent-particle optics (9 atoms, 288 k-points, 149 bands, k·p interpolation between the k-points): 63 s on 16 vCPUs (AMD EPYC)."]}}